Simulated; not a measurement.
{"formula": "YV6Sn6", "space_group": "P6/mmm", "property": "vacancy", "of": {"defect": "Sn vacancy", "charge": 0}, "method": {"name": "r²SCAN supercell, relaxed in a fixed cell", "program": "dft", "known_error": "In 25 pure metals the vacancy's energy was 0.3 eV from the measured one on average and up to 1.1 eV off; no alloy or metallic compound was checked, and of magnetic compounds only two oxides, whose O vacancies were 0.3 and 0.9 eV too high."}, "notes": ["An element's sites are numbered in the order in which the structure lists them.", "The values leave out spin–orbit coupling.", "The remaining notes are on the crystal's structure and ground state.", "r²SCAN puts grey tin, the reference for Sn, about 0.1 eV per atom too far below white tin, the metal (against the real difference in Mehl et al., arXiv:2010.07168). So a metal's formation energy can be about 0.1 eV too high for each Sn atom, as our fit to measured intermetallics also finds, with a wide scatter. That changes its energy above the hull only where elemental Sn is a competing phase."], "caution": "Some of these results are doubtful; see the notes after them.", "values": {"formation_energy_with_its_atom_put_in_its_element_eV": null, "element_as": null, "change_of_net_moment_muB": null}, "structure": {"cell": {"a": 5.477, "c": 9.219}, "sites": [["Y", "1a", 0, 0, 0], ["V", "6i", 0.5, 0, 0.2486], ["Sn", "2c", "1/3", "2/3", 0], ["Sn", "2d", "1/3", "2/3", 0.5], ["Sn", "2e", 0, 0, 0.3296]], "relaxed_in": "r²SCAN", "starting_structure": "a calculated one from the Materials Project"}, "ground_state": {"method": "r²SCAN", "program": "dft", "energy_above_hull_meV_per_atom": 8, "magnetic_order": "none"}, "notes_on_the_results": {"notes": ["Those differ slightly, which adds to the error of any difference between the runs, and can by itself fail a check.", "Its energy isn't settled. It changes the moments of atoms over 5.5 Å away by up to 1.5 μB, so either its own holes or electrons have settled far from it, or the whole supercell has turned magnetic. In a supercell of 52 atoms that repeats every 10.7 Å, the calculation gave 2.10 eV for the vacancy on Sn3, against grey Sn (space group Fd-3m). The cell's net moment changed by 7.44 μB. A lone vacancy's energy in this crystal may be very different, so nothing here counts as a value. A learned potential (PET-OMat) gave DFT its first guess."]}, "run_times": {"this_property": ["The learned potential PET-OMat, relaxations of a supercell with a vacancy (51 atoms, 3 defect positions): 51 s on 16 vCPUs (AMD EPYC).", "r²SCAN relaxation in a fixed cell, 8 runs (16 k-points): from 27 s (51 atoms, 4 steps) to 2.2 min (51 atoms, spin-polarised, 6 steps) on 16 vCPUs (AMD EPYC), summing to 9.5 min.", "r²SCAN single point, 11 runs (51 atoms, spin-polarised): from 48 s (16 k-points) to 4.9 min (189 k-points) on 16 vCPUs (AMD EPYC), summing to 19 min.", "r²SCAN single point, 2 runs (13 atoms): 10 s (64 k-points) and 49 s (756 k-points) on 4 vCPUs (AMD EPYC).", "r²SCAN single point, with its SCF unconverged (51 atoms, 16 k-points, spin-polarised): 10 min on 16 vCPUs (AMD EPYC).", "r²SCAN single point (51 atoms, 16 k-points, spin-polarised): 29 min on 32 vCPUs (Intel Xeon).", "Together these used 26 vCPU-hours.", "Its runs, timed or not, include those on the perfect crystal, but not any shared ones behind its element's energy."]}}